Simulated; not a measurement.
{"property": "binding energies and charge levels of a defect pair", "host": "3C-SiC", "formula": "SiC", "space_group": "F-43m", "defect": "B on a site of Si next to a vacancy of C", "symbol": "B_Si–v_C", "method": "The defects' values and the gaps are calculated by DFT, and not measured. The main ones are the hybrid HSE06's, with r²SCAN's beside them where those were obtained. The program is the DFT code, a plane-wave PAW code, at 420 eV, with one mean-value k-point in each supercell. In every functional the cell is held at r²SCAN's lattice, and the host's sites and the distances between them are r²SCAN's. At each charge r²SCAN relaxed many starts in the small cell (sites, bonds made or broken, spins and random moves), and the best of those in the main cell. HSE06 then relaxed the best few at the charges that might be stable, with further starts where a carrier might settle on one atom. In the main cell the lowest states' energies add r²SCAN's change from that k-point to a 2×2×2 mesh. Charged cells have Kumagai and Oba's correction (Phys. Rev. B 89, 195205), by our own code, with the static permittivity. Band edges are the perfect crystal's in the same functional, a hybrid's from a coarse mesh plus r²SCAN's change to a fine one, and they aren't shifted to the measured gap. As a check of the size, r²SCAN's lowest structures were relaxed again in the large cell. There is no spin–orbit coupling, dispersion term or vibrational energy. Each run's spin is collinear and fixed. Open shells with no net spin were tried only on dangling bonds in a covalent crystal, or where some moments had turned over by themselves. Holes on separate anions were mostly tried only with parallel spins, so their net spin is undecided.", "known_error": "Against 60 measured levels of pairs, most of them in Si and none a deep one in an oxide, this method's HSE06 missed by 0.09 eV on average and by at most 0.42, so close levels or spins may be in the wrong order, and 14 of the 60 came out metastable or at or beyond a band's edge. Against 18 measured binding energies HSE06 missed by 0.21 eV on average and by at most 0.74, nearly always binding too strongly. Other functionals' values weren't checked against measurements. Levels in wide-gap oxides and nitrides are probably less sure, since they move with the share of exact exchange. The large cell moved about 95% of r²SCAN's levels and bindings by 0.09 eV or less, though it tends to move a layered host's further. Searching 61 defects again, with three times the random moves, found a lower state in HSE06 for 5 of them, by 0.2 to 0.5 eV, and at 7 of 183 stable charges.", "definitions": "The two parts are nearest neighbours of their kinds of site, and an interstitial lies beside its partner or on an atom beside it. A binding energy is the separate parts' energy less the pair's, so it's positive where they attract. At a fixed charge the parts share it in the cheapest way that their counted states allow, which may leave a hole (h⁺) or an electron (e⁻) to the crystal. At a given Fermi level each has its own stable charge, and electrons come and go at that level. A neutral defect is the lowest of its neutral state and its charged ones with their carriers given to the crystal, at the band's edge or self-trapped. Each charge has the lowest sites, shape and spin that were found for it, so a level may join states on unlike sites. Levels are thermodynamic. Stable charges, structures and unlabelled values are HSE06's. A level at or just beyond an edge is of a localised state, and may lie inside the real gap, above all where HSE06's is too narrow. Another functional's values are for the same charges, from its own valence band, and may lie outside its own gap. They're left out where no such state was obtained in it, or its lowest isn't counted. A state isn't counted if a carrier has over 30% of its weight spread on the far half of the atoms, so shallow, hydrogen-like levels are missing, and such a donor or acceptor shows as charged across the gap. Nor is one in which the host breaks down at an extreme charge, by joining its anions with more holes than the parts bring or by further atoms leaving their sites, though most that have a milder charge's shape do count, as do most pairs with v_O at +2. Such states weren't searched in full. A state's energy is its cell's less the perfect cell's, with its electrons exchanged at the valence band's top and no reservoir for its atoms. Its nearest atoms are in Å from its middle. An atom's moment is the spin in its share of the cell, which can be a neighbour's dangling bond's. A small v is a vacancy.", "notes_with_values_in_HSE06_unless_they_name_another_method": [], "band_gap_eV": {"HSE06": 2.23, "r2SCAN": 1.71}, "binding_energies": {"at_fixed_charge": [{"reaction": "B_Si(-1) + v_C(+2) → B_Si–v_C(+1)", "binding_eV": {"HSE06": 2.34, "r2SCAN": 2.31, "r2SCAN_in_the_large_cell": 2.31}}], "by_fermi_level_in_HSE06": [{"fermi_level": "the valence band's top", "reaction": "B_Si(0) + v_C(+2) + e⁻ → B_Si–v_C(+1)", "binding_eV": {"HSE06": 1.94}}, {"fermi_level": "mid-gap", "reaction": "B_Si(-1) + v_C(+2) → B_Si–v_C(+1)", "binding_eV": {"HSE06": 2.34}}, {"fermi_level": "the conduction band's bottom", "reaction": "B_Si(-1) + v_C(0) → B_Si–v_C(+1) + 2 e⁻", "binding_eV": {"HSE06": 1.46}}], "between_neutral_defects_in_HSE06": {"binding_eV": {"HSE06": 3.29}, "with_their_carriers_in_the_crystal": ["B_Si–v_C(+1)"]}}, "stable_charges_in_HSE06": [1], "charge_transition_levels": [], "levels_at_or_just_beyond_an_edge_in_HSE06": [{"transition": "(+1/0)", "above_valence_band_eV": {"HSE06": 2.27, "r2SCAN": 1.83, "r2SCAN_in_the_large_cell": 1.83}, "below_conduction_band_in_HSE06_eV": -0.05}], "parts_alone": {"B_Si": {"stable_charges_in_HSE06": [0, -1], "charge_transition_levels": [{"transition": "(0/-1)", "above_valence_band_eV": {"HSE06": 0.4}, "below_conduction_band_in_HSE06_eV": 1.83}], "levels_at_or_just_beyond_an_edge_in_HSE06": [{"transition": "(+1/0)", "above_valence_band_eV": {"HSE06": 0.01}, "below_conduction_band_in_HSE06_eV": 2.22}]}, "v_C": {"stable_charges_in_HSE06": [2, 1, 0], "charge_transition_levels": [{"transition": "(+2/+1)", "above_valence_band_eV": {"HSE06": 1.75, "r2SCAN": 1.3, "r2SCAN_in_the_large_cell": 1.29}, "below_conduction_band_in_HSE06_eV": 0.47}, {"transition": "(+1/0)", "above_valence_band_eV": {"HSE06": 1.82, "r2SCAN": 1.52, "r2SCAN_in_the_large_cell": 1.5}, "below_conduction_band_in_HSE06_eV": 0.41}]}}, "states": [{"method": "HSE06, with r²SCAN's change to the finer mesh in its energy", "charge": 3, "stable_for_fermi_levels_eV": null, "net_spin_μB": 0, "structure": "One B lies 0.48 Å from a 4-fold site of Si, with 3 C at 1.63 Å. A 4-fold site of C is empty, 2.36 Å from the B.", "energy_eV": {"HSE06": 734.127}, "of_which_Kumagai_Oba_correction_eV": 1.015}, {"method": "HSE06, with r²SCAN's change to the finer mesh in its energy", "charge": 2, "stable_for_fermi_levels_eV": null, "net_spin_μB": 1, "structure": "One B lies 0.46 Å from a 4-fold site of Si, with 3 C at 1.63 Å. A 4-fold site of C is empty, 2.35 Å from the B. Its largest moments, in μB, are 0.19 on Si, 0.19 on Si and 0.19 on Si.", "energy_eV": {"HSE06": 733.84}, "of_which_Kumagai_Oba_correction_eV": 0.374}, {"method": "HSE06, with r²SCAN's change to the finer mesh in its energy", "charge": 1, "stable_for_fermi_levels_eV": [0.0, 2.23], "net_spin_μB": 0, "structure": "One B lies 0.46 Å from a 4-fold site of Si, with 3 C at 1.63 Å. A 4-fold site of C is empty, 2.34 Å from the B.", "energy_eV": {"HSE06": 733.617}, "of_which_Kumagai_Oba_correction_eV": 0.05, "nearest_atoms": ["B 0.68 0.68 -0.68", "C 1.43 1.43 0.56", "C -0.56 1.43 -1.43", "C 1.44 -0.56 -1.44", "Si -1.81 -1.81 -0.40", "Si 0.40 -1.81 1.81", "Si -1.81 0.40 1.81"]}, {"method": "HSE06, with r²SCAN's change to the finer mesh in its energy", "charge": 0, "stable_for_fermi_levels_eV": null, "net_spin_μB": 1, "structure": "One B lies 0.45 Å from a 4-fold site of Si, with 3 C at 1.63 to 1.64 Å. A 4-fold site of C is empty, 2.34 Å from the B. Its largest moments, in μB, are 0.36 on Si, 0.10 on Si and 0.10 on Si.", "energy_eV": {"HSE06": 735.891}, "of_which_Kumagai_Oba_correction_eV": 0}, {"method": "HSE06, with r²SCAN's change to the finer mesh in its energy", "charge": -1, "stable_for_fermi_levels_eV": null, "net_spin_μB": 0, "structure": "One B lies 0.46 Å from a 4-fold site of Si, with 3 C at 1.63 to 1.64 Å. A 4-fold site of C is empty, 2.34 Å from the B.", "energy_eV": {"HSE06": 738.583}, "of_which_Kumagai_Oba_correction_eV": 0.225}], "search": {"charges_tried": [-3, -2, -1, 0, 1, 2, 3], "r2SCAN_relaxations_in_the_small_cell": 280, "r2SCAN_relaxations_in_the_main_cell": 57, "HSE06_relaxations": 9}, "host_crystal": {"lattice": "relaxed in r²SCAN", "primitive_cell_Å": ["2.1781 -2.1781 0.0000", "-2.1781 0.0000 -2.1781", "2.1781 2.1781 0.0000"], "atoms_Å": ["Si 0.0000 0.0000 0.0000", "C 1.0891 -1.0891 -1.0891"], "static_permittivity_in_r2SCAN_xx_yy_zz": [9.8, 9.8, 9.8], "supercells": {"small": {"atoms": 90, "nearest_image_Å": 10.2}, "main": {"atoms": 216, "nearest_image_Å": 13.1, "matrix": [[-3, 0, 3], [-3, 0, -3], [-3, -6, -3]], "k_point": [0.23, -0.23, -0.25]}, "large": {"atoms": 512, "nearest_image_Å": 17.4}}}, "run_times": ["search of many r²SCAN relaxations, four at a time, in the small cell, 12 runs (89 to 90 atoms): 427 to 868 s each on 16 vCPUs (AMD EPYC).", "r²SCAN relaxation, in the main cell, 59 runs: 43 to 544 s each on 8 vCPUs (AMD EPYC).", "HSE06 band edges, in the primitive cell (2 atoms): 6 s on 32 vCPUs (AMD EPYC).", "r²SCAN band edges, in the primitive cell, 2 runs (2 atoms): 4 to 17 s each on 32 vCPUs (AMD EPYC).", "HSE06 relaxation, in the main cell, 10 runs: 5 to 12 s each on one H100.", "r²SCAN single point, in the main cell on 2×2×2 k-points, 14 runs: 49 to 160 s each on 16 vCPUs (AMD EPYC).", "r²SCAN single point, in the main cell, 6 runs: 34 to 60 s each on 8 vCPUs (AMD EPYC).", "r²SCAN relaxation, in the large cell, 4 runs: 6 to 11 s each on one H100."]}